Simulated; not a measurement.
{"formula": "HfTi2Ni3PdAs4", "space_group": "Pm", "property": "plasma frequency and Fermi velocity", "method": {"name": "r²SCAN", "program": "The DFT code and BoltzTraP2 26.3.1", "known_error": "In our tests on 28 metals, its plasma frequencies missed the measured ones by 13% in the median and were mostly too high, most of all in the magnets Fe and FeSn, at 1.7 and 2.6 times the measured."}, "notes": ["BoltzTraP2 interpolated the bands from 900 irreducible k-points. The sums over the Fermi surface are at 300 K, without spin–orbit coupling. The plasma frequency is Drude's, unscreened. All electrons are taken to have one mean free path λ, which isn't calculated. Correlations that make electrons heavier are left out."], "caution": "Some of these results are doubtful; see the notes after them.", "structure": {"cell": {"a": 6.222, "b": 3.739, "c": 7.304, "beta": 90.93}, "sites": [["Hf", "1a", 0, 0, 0], ["Ti", "1b", 0.0705, 0.5, 0.3685], ["Ti", "1b", 0.5667, 0.5, 0.4953], ["Ni", "1a", 0.3992, 0, 0.2407], ["Ni", "1a", 0.8906, 0, 0.6249], ["Ni", "1b", 0.6876, 0.5, 0.1239], ["Pd", "1b", 0.1672, 0.5, 0.7464], ["As", "1a", 0.2903, 0, 0.5475], ["As", "1a", 0.7772, 0, 0.3154], ["As", "1b", 0.3087, 0.5, 0.0705], ["As", "1b", 0.7507, 0.5, 0.8025]], "relaxed_in": "r²SCAN", "starting_structure": "a calculated one from the Open Quantum Materials Database"}, "values": {"plasma_frequency_eV": 0.97, "rms_fermi_velocity_1e5_m_per_s": 1.89, "resistivity_times_mean_free_path_1e-16_ohm_m2": 109, "lowest_plasma_frequency_eV": 0.73, "highest_plasma_frequency_eV": 1.15, "resistivity_times_mean_free_path_along_best_axis_1e-16_ohm_m2": 82.1, "resistivity_times_mean_free_path_along_worst_axis_1e-16_ohm_m2": 183}, "ground_state": {"method": "r²SCAN", "program": "dft", "energy_above_hull_meV_per_atom": 15, "magnetic_order": "none"}, "notes_on_the_results": {"notes": ["The plasma frequency is 1.15 eV along b, 0.99 at 19° from the normal to the bc plane and 0.73 at 19° from c, with a root mean square of 0.97. On their own k-mesh, these sums have 0.16 states per eV and atom at the Fermi level.", "The resistivity times λ is 82.1 × 10⁻¹⁶ Ω m² along b, 101 at 19° from the normal to the bc plane and 183 at 19° from c, with a harmonic mean of 109.", "In this method it has few carriers, whose number rests on a slight overlap of the bands, so these figures are only rough."]}, "run_times": {"this_property": ["r²SCAN single point with band energies, 5 runs (11 atoms, 256 k-points): from 23 s (bands at 124 k-points) to 50 s (bands at 900 k-points) on 16 vCPUs (AMD EPYC), summing to 3.0 min.", "BoltzTraP2, band interpolation and Boltzmann transport, 3 runs (11 atoms): from 3 s (4 bands, 342 irreducible k-points) to 6 s (5 bands, 900 irreducible k-points) on 4 vCPUs (Intel Xeon), summing to 14 s.", "Together these used 49 vCPU-minutes."]}}